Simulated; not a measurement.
{"formula": "La2YC6", "space_group": "C2/m", "property": "orbital make-up of the electronic states", "method": {"name": "r²SCAN, with Löwdin's projections of the states", "program": "our DFT code", "known_error": "In our tests on 61 crystals, our DFT code and VASP agreed within 0.05 eV on a centre and 1 point on a share nine times in ten, but another choice of orbitals often changes a share by 10 to 60% of itself, and typically moves a centre by 0.1 eV, or by 0.3 for an early metal's d and 0.7 for a metal's p."}, "notes": ["Our DFT code projects the states on free atoms' orbitals, made orthogonal by Löwdin's method, and our own script averages over energy, so counts and shares are approximate.", "A shell's centre is the mean energy of the middle 80% of its filled states, over all its element's atoms, and its marks are the means around their 10% and 90% points. Its count includes its share of the bonds, so a formally empty shell has one too.", "Energies are from the Fermi level, and states are counted down to −12 eV, or −17 for La 5d, Y 4d and C 2p. A shell may have gaps between its marks, so its centre is a mean and needn't be a level. Weight in a distant band can pull a mark far out, and the centre too.", "Densities of states are of both spins, and are converged to about 5%, except beside narrow peaks and in dips. Those at the Fermi level are averaged over about 0.1 eV, so beside a steep edge they take in its tail.", "The rest of the states lies in shells that aren't named, such as most elements' outer s, or in no orbital, as between the atoms. Most metals' empty p shells aren't projected on, so their neighbours' counts and shares take in part of that weight.", "The d shells of La and Y are wide enough to take in part of the neighbours' states, so their weight in the filled states and at the Fermi level can be too high.", "The f shell of La is empty in the free atom, so its count is mixed in from other states, and its weight in the filled states and at the Fermi level depends much on the projection."], "structure": {"cell": {"a": 7.567, "b": 3.84, "c": 10.025, "beta": 98.3}, "sites": [["La", "4i", 0.334, 0, 0.3272], ["Y", "2a", 0, 0, 0], ["C", "4i", 0.0654, 0, 0.4651], ["C", "4i", 0.2638, 0, 0.8818], ["C", "4i", 0.4009, 0, 0.8191]], "relaxed_in": "r²SCAN", "starting_structure": "a calculated one from the Materials Project"}, "values": {"filled_shells": {"La 5d": {"electrons_per_atom": 1.7, "centre_eV": -3.72, "lower_mark_eV": -8.7, "upper_mark_eV": -0.4}, "La 4f": {"electrons_per_atom": 0.2, "centre_eV": -2.69, "lower_mark_eV": -5.9, "upper_mark_eV": -0.2}, "Y 4d": {"electrons_per_atom": 1.7, "centre_eV": -4.01, "lower_mark_eV": -9.2, "upper_mark_eV": -0.4}, "C 2p": {"electrons_per_atom": 3.0, "centre_eV": -4.64, "lower_mark_eV": -9.6, "upper_mark_eV": -2.6}}, "states_at_the_fermi_level_per_eV_per_atom": 0.3, "mean_states_per_eV_per_atom_in_ranges_from_the_fermi_level": {"−1.5 to 0 eV": 0.19, "−0.3 to 0 eV": 0.3, "0 to 0.3 eV": 0.32, "0 to 1.5 eV": 0.41}, "shares_at_the_fermi_level_percent": {"La 5d": 37, "C 2p": 35, "Y 4d": 16, "La 4f": 9, "the rest": 3}, "states_at_the_fermi_level_per_eV_per_atom_of_its_element": {"La 5d": 0.5, "La 4f": 0.12, "Y 4d": 0.45, "C 2p": 0.16}}, "ground_state": {"method": "r²SCAN", "program": "our DFT code", "energy_above_hull_meV_per_atom": 28, "magnetic_order": "none"}, "notes_on_the_results": {"notes": ["Within 1.5 eV of the Fermi level the density of states, per eV and atom and averaged over about 0.1 eV, is highest (0.58) at the upper end of that range. Within 1.5 eV of the Fermi level it is lowest (0.092) at the lower end of that range."]}, "run_times": {"this_property": ["Our DFT code, r²SCAN single point with density of states (9 atoms, 400 k-points, 2,527-point k-mesh for the density of states): 23 s on 16 vCPUs (AMD EPYC)."]}}